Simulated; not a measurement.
{"material": "amorphous Si₈₂P₁₈ oxide", "nominal_atomic_percent": {"O": 67.64, "P": 5.83, "Si": 26.54}, "how_its_cells_were_made": "The learned potential PET-MAD-S 1.6 cooled 6 melts of about 102 atoms (starting temperature 4400 to 4500 K) at 98 to 99 K/ps, with its pressure corrected to DFT's, to 45% of their starting temperature, and then to 300 K in a few ps. VASP, in r²SCAN+rVV10 without spin, then relaxed each glass's atoms and volume at 0 K. Springs kept the hot anions from pairing. So fast a quench leaves more disorder than a real glass has, and the composition may really crystallise or unmix.", "cell": "Number 6 of 6. One cell's values scatter about the glass's.", "atoms_in_the_cell": {"O": 69, "P": 6, "Si": 27}, "structure": {"method": "A learned potential's quench, last relaxed in r²SCAN+rVV10 by our DFT code.", "cubic_cell_side_angstrom": 11.385, "positions_angstrom": {"O": [[4.77, 11.31, 1.46], [5.23, 3.89, 10.27], [2.74, 6.13, 7.22], [6.69, 9.91, 7.05], [5.86, 8.32, 3.51], [9.94, 0.55, 5.17], [5.52, 8.41, 0.49], [1.89, 3.77, 8.28], [0.53, 2.66, 6.6], [5.1, 7.7, 6.93], [1.83, 1.25, 11.04], [4.78, 5.86, 8.7], [6.88, 4.35, 3.28], [2.99, 2.05, 6.18], [7.31, 7.68, 5.65], [11.12, 11.34, 0.4], [3.07, 1.04, 3.14], [5.0, 10.13, 5.2], [8.11, 9.52, 4.03], [10.01, 9.54, 2.3], [10.7, 5.94, 2.43], [5.85, 5.98, 1.39], [9.11, 4.97, 7.22], [3.58, 1.43, 8.73], [2.57, 3.46, 2.34], [1.35, 2.41, 4.31], [9.23, 5.07, 4.38], [8.25, 2.54, 7.39], [3.33, 8.25, 8.65], [1.78, 5.9, 9.69], [10.83, 3.25, 8.89], [3.65, 7.64, 4.63], [7.91, 8.31, 10.78], [8.14, 7.02, 3.15], [9.47, 6.56, 9.32], [1.19, 1.37, 8.64], [7.2, 4.29, 5.88], [5.65, 1.67, 11.13], [5.22, 3.49, 1.39], [3.54, 9.8, 3.2], [4.45, 5.23, 3.48], [1.9, 10.51, 9.13], [3.8, 6.55, 11.13], [1.86, 6.0, 3.46], [0.17, 5.6, 7.65], [0.71, 8.4, 8.34], [1.38, 6.13, 0.83], [7.44, 3.47, 0.12], [2.05, 10.85, 1.36], [1.82, 8.31, 10.74], [0.9, 1.56, 1.99], [10.36, 7.67, 4.24], [0.23, 9.99, 4.3], [7.0, 4.56, 8.36], [0.81, 8.14, 2.45], [3.79, 11.21, 10.47], [6.33, 10.57, 10.76], [7.35, 7.73, 8.31], [10.78, 10.1, 6.81], [8.5, 2.57, 4.34], [4.82, 3.38, 7.63], [7.2, 0.42, 5.23], [8.58, 0.39, 2.96], [3.71, 7.33, 2.12], [1.16, 0.39, 5.79], [7.53, 9.81, 1.5], [5.21, 0.82, 6.78], [9.57, 9.15, 8.93], [10.04, 7.52, 7.0]], "P": [[1.53, 1.87, 5.76], [7.93, 3.95, 7.26], [0.67, 2.75, 8.31], [2.06, 2.21, 2.85], [1.02, 0.5, 0.75], [6.02, 3.15, 0.05]], "Si": [[4.76, 7.08, 0.92], [10.65, 8.83, 7.76], [2.19, 6.74, 10.99], [5.6, 4.75, 2.41], [1.65, 5.4, 8.19], [8.57, 7.94, 9.37], [3.41, 6.49, 3.48], [11.13, 10.93, 5.51], [6.06, 11.03, 6.06], [7.36, 8.1, 4.09], [8.58, 10.21, 2.62], [4.51, 8.97, 4.17], [3.98, 7.0, 7.86], [8.52, 0.98, 4.47], [2.51, 0.56, 9.63], [4.2, 1.91, 7.37], [5.13, 0.15, 11.25], [5.43, 4.4, 8.74], [11.05, 8.85, 3.32], [0.84, 6.51, 2.29], [3.4, 11.06, 2.25], [9.6, 6.39, 3.54], [1.96, 8.92, 9.24], [6.62, 8.27, 7.0], [7.95, 4.07, 4.44], [6.85, 9.25, 0.16], [10.05, 6.11, 7.85]]}}, "density": {"method": "The volume that VASP's r²SCAN+rVV10 gave after the learned potential's quench.", "known_error": "It was 4% from the measured density (root mean square) in 45 oxide glasses and dense films.", "g_per_cm3": 2.3}, "thermal_conductivity": {"method": "Calculated by the harmonic theory of Allen and Feldman, in r²SCAN+rVV10 without spin, by our plane-wave PAW DFT code. That relaxed the cell's atoms again at its volume, to 0.003 eV/Å, and found its force constants by perturbation theory, at 500 eV and Γ. They were interpolated to 4×4×4 wavevectors, with the long-ranged forces of the Born charges. A mode's diffusivity sums its couplings to the others by the heat flux, and we gave that sum's delta function a Gaussian's standard deviation of 1.5 meV, which is four spacings of the lower half of the modes. The modes have Bose–Einstein statistics, and the structure is frozen at every temperature. Anharmonicity, the long free paths of sound waves, any electrons' heat and a film's interfaces are left out.", "known_error": "It usually reads low, and it failed its check on films. For about 55 bulk oxide glasses at room temperature, it gave a median 0.8 of the measured value, and 0.65 to 1.1 for eight in ten. About a quarter of those were measured as diffusivities, which we multiplied by our own heat capacities. For 19 oxide and nitride films the median was 0.8 too, but that range was 0.5 to 1.6, and it predicted the changes between one laboratory's films no better than assuming none. In–Zn and In–Ga–Zn oxides read 0.45 to 0.75, and no oxide of Hf or Zr could be checked. Other temperatures are nearly unchecked, and the cold values can be much lower still, as Si₃N₄'s was at 100 K.", "at_300_k_w_per_m_k": 0.863, "along_x_y_and_z_at_300_k_w_per_m_k": [0.86, 0.9, 0.828], "by_temperature_w_per_m_k": {"100 K": 0.414, "150 K": 0.584, "200 K": 0.706, "250 K": 0.795, "300 K": 0.863, "400 K": 0.956, "500 K": 1.02, "600 K": 1.05}}, "dielectric_response": {"method": "Perturbation theory in r²SCAN+rVV10 by our DFT code, on a shifted 2×2×2 mesh, with the ions' part from the harmonic modes at Γ. One soft mode can dominate that part in a cell.", "known_error": "These weren't themselves checked against measurements. In 356 oxide cells both constants were a median 2% above those of a method in VASP, whose static constant erred by about 25% against measured oxides. That one was 1.6 to 1.8 times too high for five of nine films with much La or Zr, and only 0.4 to 0.6 of the four highest measured constants, those of Nb₂O₅, SrTa₂O₆, LaLuO₃ and a bismuth borate.", "electronic_dielectric_constant": 2.19, "static_dielectric_constant": 4.04, "mean_born_charges_e": {"O": -1.57, "P": 3.36, "Si": 3.26}}, "run_times": ["r²SCAN+rVV10 relaxation, perturbation theory with a field and Allen–Feldman sums in our DFT code (102 atoms): 447 s on 16 vCPUs (AMD EPYC)."]}